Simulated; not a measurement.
{"formula": "ZrS", "space_group": "P-6m2", "property": "relaxed structure and formation energy", "method": {"name": "r²SCAN", "program": "dft", "known_error": "On compounds other than oxides and halides in our tests, it missed measured formation enthalpies by 0.06 eV per atom and volumes by 1.6% on average. Its competing phases and elements may have used one too. Put on one zero, their energies agreed within 0.13 meV per atom in nine of ten, but about one magnetic run in fifty ended in another state."}, "notes": ["A learned potential took the relaxation's first steps, and DFT finished it. No distortion of lower symmetry was looked for, except any that an order of spins or orbitals brings, so the crystal may be unstable against one.", "The hull is built from a list of measured and predicted phases of these elements, in the same method. Most of those were relaxed by a learned potential and then loosely by DFT, which in a few left the potential's cell as it was.", "In our tests the cohesive energies of 22 transition metals missed by 0.4 eV per atom on average, and a compound carries its elements' errors in proportion.", "The states at the Fermi level are averaged over about 0.1 eV.", "The formation energy is relative to ω-Zr (lower in r²SCAN than its usual form) and orthorhombic S₈."], "values": {"formation_energy_eV_per_atom": -1.859, "energy_above_hull_meV_per_atom": 0, "cohesive_energy_eV_per_atom": 6.18, "band_gap_eV": 0.0, "states_at_fermi_level_per_eV_per_atom": 0.07, "unenhanced_sommerfeld_coefficient_mJ_per_K2_per_mol_of_atoms": 0.17, "density_g_per_cm3": 5.72, "volume_Å3_per_atom": 17.9, "magnetic_order": "none", "dimensions_of_bonding": 3, "is_polar": false, "nearest_neighbours_Å": {"Zr–S": 2.64}, "neighbours": {"Zr": "6 S at 2.64 Å and 8 Zr at 3.46 Å [ZrS₆ trigonal prism]", "S": "6 Zr at 2.64 Å"}, "lowest_mixture_of_other_formulas": [{"formula": "Zr5S6", "space_group": "P-3m1", "share_of_atoms": 0.786, "formation_energy_eV_per_atom": -1.776, "structure_is_by_analogy": true}, {"formula": "Zr2S", "space_group": "Pnnm", "share_of_atoms": 0.214, "formation_energy_eV_per_atom": -1.25, "structure_is_from": "the Materials Project"}], "energy_above_that_mixture_meV_per_atom": -196}, "measured": ["Measured on ZrS (NaCl type, Fm-3m): band gap 0 eV (a metal, no gap).", "Measured on ZrS (P4/nmm): volume 19.88 Å³/atom (diffraction)."], "structure": {"cell": {"a": 3.455, "c": 3.462}, "sites": [["Zr", "1a", 0, 0, 0], ["S", "1d", "1/3", "2/3", 0.5]], "relaxed_in": "r²SCAN", "before_relaxation": {"source": "a calculated one from the Alexandria database", "space_group": "P-6m2", "cell": {"a": 3.465, "c": 3.469}, "sites": [["Zr", "1a", 0, 0, 0], ["S", "1d", "1/3", "2/3", 0.5]]}}, "notes_on_the_results": {"notes": ["Learned potentials relaxed some other structures of this formula and put them higher, and DFT didn't calculate them. The nearest are in space groups P6_3/mmc, P4/nmm and Fm-3m, and are estimated to lie about 95, 210 and 295 meV per atom higher.", "The relaxed crystal is itself among the listed phases, one built by analogy with a form of HfS.", "No lower state came from starting with parallel spins.", "It has no gap, as the valence and conduction bands overlap, by at least 0.26 eV."]}, "run_times": {"relaxation_and_ground_state": ["The learned potential PET-MAD, first guess at the structure, which DFT may not use (2 atoms): 13 s on 4 vCPUs (AMD EPYC).", "r²SCAN single point, 4 runs (2 atoms): from 4 s (7×7×7 k-mesh, spin-polarised) to 8 s (12×12×12 k-mesh, light settings) on 4 vCPUs (Intel Xeon), summing to 24 s.", "r²SCAN relaxation, 2 runs (2 atoms): 7 s (2,940 k-points, 5 steps) and 28 s (19×19×19 k-mesh, 4 steps) on 4 vCPUs (Intel Xeon).", "r²SCAN single point with band energies, 4 runs (2 atoms, 11×11×11 k-mesh): from 5 s (bands at 8 k-points) to 11 s (bands at 1,300 k-points) on 4 vCPUs (Intel Xeon), summing to 34 s.", "Together these used 7.1 vCPU-minutes."]}}